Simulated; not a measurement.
{"material": "amorphous C₉₅H₅ at 3.186 g/cm³", "family": "covalent amorphous films", "design": {"base": "C", "second": "H", "second_percent": 5, "third": null, "third_percent": 0, "fourth": null, "fourth_percent": 0, "packing": 94}, "nominal_atomic_percent": {"C": 95.0, "H": 5.0}, "method": "One cell of this glass, which learned potentials quenched from the melt and DFT then relaxed. One cell's values scatter about the glass's. Springs hindered gas molecules from forming while it was hot, and where there is Si they also hinder any O from bonding to C or H. The density is an input. So fast a quench leaves far more dangling bonds than a real film has, and the composition may really crystallise or unmix. VASP then calculated the cells in r²SCAN+rVV10 at one k-point, without spin. A cell counts as relaxed if no force is over 0.15 eV/Å. A learned potential proposes how the ions follow a strain or a field, and directions in which it slides are pinned. That can leave one cell's modulus a fifth too high. The moduli are Voigt's averages, an upper bound. Neighbours are counted within 0.4 Å of the sum of their covalent radii but not across four-membered rings, and their means are over the atoms other than hydrogen. The mean bond length averages each kind of bond's median, and leaves out bonds to hydrogen. The formation energy is from the elements' crystals and molecules, whose runs had their own cutoff and k-meshes, with no correction. The electrons' responses are plain r²SCAN's. The spectrum is of independent electrons on a finer mesh, with the empty bands raised by HSE06's shift. The index is at 633 nm, from ε∞ in a finite field, with that spectrum's dispersion. A defect's absorption can pull a cell's index below √ε∞.", "check_against_measurements": {"summary": "Against measurements on deposited films, at their measured densities, this method's mean error, and its root-mean-square error in a change, were: Young's modulus 15% high and 31% (9 cases, and 4 with no value); index 31% high and 76% (10 cases, and 7 with no value); dielectric constant κ 4% low and 23% (13 cases, and 1 with no value). Over amorphous materials of all sorts, they were 1% high and 2% for 50 bond lengths, and 1% high and 13% for 53 coordination numbers. The index did no better than predicting no change. No formation energy or thermal conductivity was compared.", "properties": {"Young's modulus": {"bar": "missed, with an error in a change of 31%, against a bar of 22% and 143% for predicting no change", "least_change_taken_as_resolved": "37%"}, "dielectric constant κ": {"bar": "missed, with an error in a change of 23%, against a bar of 15% and 40% for predicting no change", "least_change_taken_as_resolved": "27%"}, "mean bond length": {"bar": "missed, with an error in a change of 2.7% among films, against a bar of 2% and 22% for predicting no change", "least_change_taken_as_resolved": "4%"}, "mean coordination number": {"bar": "missed, with an error in a change of 13% (15% among films), against a bar of 10% and 69% for predicting no change", "least_change_taken_as_resolved": "17%"}}, "failed": {"refractive index": "an error in a change of 76%, against a bar of 3.5% and 18% for predicting no change"}}, "atoms_in_the_cell": {"C": 100, "H": 6}, "density_g_per_cm3": 3.186, "youngs_modulus_gpa": 831.412, "mean_coordination": 3.86, "mean_bond_length_angstrom": 1.528, "formation_energy_ev_per_atom": 0.512, "pressure_gpa": 10.733, "bulk_modulus_gpa": 388.794, "shear_modulus_gpa": 363.508, "hse06_gap_between_levels_at_gamma_ev": 0.406, "failures": ["It gave no response to a field. The electrons didn't reach self-consistency."], "structure_from_the_learned_potential": {"cubic_cell_side_angstrom": 8.569, "positions_angstrom": {"C": [[3.761, 3.317, 3.718], [4.592, 7.208, 4.043], [1.403, 7.223, 6.795], [4.299, 4.999, 8.016], [1.608, 7.988, 4.474], [6.987, 2.584, 5.82], [5.885, 5.339, 4.659], [0.375, 8.047, 1.63], [7.683, 1.877, 2.034], [3.328, 1.917, 3.552], [1.939, 2.509, 4.251], [4.559, 4.962, 5.392], [7.646, 3.792, 3.485], [8.411, 3.844, 7.207], [8.519, 5.378, 7.301], [2.569, 1.638, 8.364], [6.241, 7.567, 5.876], [4.428, 0.633, 5.379], [4.99, 0.864, 0.822], [2.905, 1.318, 2.207], [6.184, 3.955, 3.98], [0.553, 3.202, 8.362], [3.934, 2.891, 6.602], [5.547, 6.2, 3.45], [1.381, 1.269, 6.242], [0.245, 4.94, 5.192], [4.925, 3.927, 3.06], [2.335, 7.418, 0.21], [0.585, 6.577, 2.105], [2.731, 3.765, 0.77], [1.666, 2.766, 5.764], [4.753, 7.726, 5.554], [5.614, 1.283, 4.635], [2.091, 3.115, 8.116], [6.201, 1.505, 0.045], [6.621, 7.821, 2.002], [7.607, 8.266, 1.019], [4.038, 7.108, 6.817], [4.655, 3.473, 7.962], [6.805, 0.301, 5.132], [0.431, 3.96, 1.232], [8.568, 4.975, 3.753], [3.755, 1.703, 0.949], [7.905, 5.958, 8.546], [1.817, 5.95, 0.138], [1.199, 8.311, 0.434], [3.054, 8.362, 2.409], [2.168, 7.605, 3.268], [2.032, 6.234, 2.742], [1.663, 5.083, 3.671], [5.123, 3.932, 1.643], [1.548, 1.786, 1.839], [7.663, 7.475, 8.225], [4.483, 3.446, 5.339], [0.614, 1.683, 4.061], [1.671, 5.539, 5.14], [7.709, 3.425, 1.925], [5.351, 8.438, 1.918], [3.388, 7.476, 1.225], [6.382, 7.849, 7.397], [0.14, 1.719, 8.417], [6.478, 3.934, 0.955], [6.253, 0.762, 7.36], [0.501, 5.611, 0.948], [3.853, 1.386, 6.439], [1.385, 1.194, 0.487], [7.902, 5.689, 6.025], [0.4, 3.547, 5.719], [1.492, 6.965, 5.386], [6.787, 6.762, 2.82], [7.248, 1.161, 6.328], [0.103, 0.972, 7.066], [1.741, 3.368, 1.868], [2.721, 0.809, 7.119], [7.512, 1.232, 0.717], [1.411, 5.802, 7.324], [3.855, 5.571, 6.649], [6.145, 3.075, 8.205], [7.038, 3.414, 7.039], [2.249, 3.745, 3.363], [1.174, 0.666, 4.923], [2.735, 7.813, 7.327], [4.657, 5.332, 2.454], [2.534, 3.504, 6.722], [6.61, 5.312, 0.318], [8.171, 6.32, 3.202], [4.649, 7.97, 0.623], [6.736, 6.187, 5.561], [5.47, 5.807, 8.362], [4.409, 8.349, 3.098], [5.793, 2.77, 4.957], [5.172, 7.208, 7.991], [2.411, 5.053, 6.429], [3.022, 5.19, 0.562], [4.352, 0.946, 3.961], [0.388, 1.276, 2.615], [8.131, 2.772, 4.716], [4.08, 3.163, 0.797], [0.36, 8.087, 7.627], [3.379, 5.97, 1.822]], "H": [[8.436, 7.03, 3.988], [3.825, 5.246, 4.655], [3.64, 6.708, 4.093], [7.549, 0.091, 4.38], [6.839, 1.627, 2.678], [5.163, 0.99, 7.024]]}}, "structure_relaxed_by_dft": {"cubic_cell_side_angstrom": 8.569, "positions_angstrom": {"C": [[3.761, 3.316, 3.749], [4.598, 7.198, 4.049], [1.394, 7.223, 6.798], [4.289, 5.009, 8.032], [1.569, 7.981, 4.473], [6.99, 2.573, 5.825], [5.904, 5.335, 4.642], [0.381, 8.019, 1.611], [7.688, 1.885, 2.042], [3.325, 1.915, 3.565], [1.936, 2.511, 4.252], [4.573, 4.97, 5.407], [7.643, 3.788, 3.475], [8.405, 3.86, 7.198], [8.517, 5.39, 7.296], [2.558, 1.64, 8.359], [6.249, 7.562, 5.881], [4.445, 0.642, 5.397], [4.99, 0.863, 0.817], [2.91, 1.322, 2.209], [6.185, 3.947, 3.978], [0.545, 3.214, 8.363], [3.916, 2.905, 6.606], [5.551, 6.188, 3.435], [1.367, 1.266, 6.24], [0.247, 4.936, 5.182], [4.921, 3.93, 3.072], [2.341, 7.421, 0.199], [0.585, 6.575, 2.098], [2.729, 3.762, 0.765], [1.66, 2.763, 5.763], [4.766, 7.721, 5.559], [5.612, 1.277, 4.655], [2.085, 3.113, 8.114], [6.205, 1.498, 0.053], [6.629, 7.827, 2.0], [7.619, 8.269, 1.024], [4.038, 7.112, 6.811], [4.65, 3.474, 7.961], [6.819, 0.299, 5.129], [0.431, 3.968, 1.23], [0.005, 4.973, 3.741], [3.751, 1.699, 0.946], [7.907, 5.966, 8.549], [1.821, 5.951, 0.134], [1.201, 8.311, 0.425], [3.059, 8.36, 2.411], [2.167, 7.603, 3.276], [2.032, 6.231, 2.741], [1.653, 5.073, 3.667], [5.117, 3.93, 1.654], [1.553, 1.796, 1.843], [7.668, 7.473, 8.222], [4.467, 3.45, 5.329], [0.623, 1.712, 4.062], [1.681, 5.53, 5.138], [7.703, 3.432, 1.922], [5.346, 8.434, 1.911], [3.387, 7.468, 1.224], [6.396, 7.84, 7.399], [0.131, 1.724, 8.422], [6.479, 3.931, 0.956], [6.275, 0.757, 7.358], [0.51, 5.611, 0.943], [3.809, 1.407, 6.427], [1.378, 1.201, 0.495], [7.912, 5.707, 6.018], [0.394, 3.551, 5.716], [1.48, 6.962, 5.378], [6.782, 6.751, 2.798], [7.279, 1.148, 6.326], [0.114, 0.972, 7.072], [1.749, 3.373, 1.869], [2.695, 0.814, 7.102], [7.519, 1.233, 0.729], [1.411, 5.805, 7.321], [3.858, 5.575, 6.66], [6.14, 3.062, 8.223], [7.025, 3.401, 7.046], [2.257, 3.746, 3.371], [1.086, 0.639, 4.937], [2.736, 7.82, 7.315], [4.659, 5.309, 2.452], [2.522, 3.513, 6.721], [6.61, 5.321, 0.322], [8.168, 6.316, 3.185], [4.661, 7.957, 0.633], [6.757, 6.191, 5.544], [5.468, 5.809, 8.368], [4.414, 8.344, 3.101], [5.79, 2.768, 4.961], [5.178, 7.206, 7.987], [2.412, 5.053, 6.432], [3.023, 5.187, 0.559], [4.35, 0.935, 3.967], [0.396, 1.322, 2.632], [8.128, 2.771, 4.705], [4.078, 3.159, 0.794], [0.367, 8.094, 7.632], [3.365, 5.967, 1.823]], "H": [[8.394, 7.03, 3.974], [3.844, 5.272, 4.676], [3.641, 6.708, 4.094], [7.564, 0.088, 4.373], [6.842, 1.637, 2.693], [5.254, 0.965, 7.012]]}}, "run_times": ["melt and quenches on learned NEPs in LAMMPS, and an anneal on PET-MAD-S 1.6, 6 runs (101 to 106 atoms): 3,753 to 7,842 s each on 4 vCPUs (AMD EPYC, Intel Xeon).", "r²SCAN+rVV10 relaxation in VASP, 6 runs (101 to 106 atoms): 206 to 753 s each on 16 vCPUs (AMD EPYC, Intel Xeon).", "a step, with no result, 4 runs: 42 to 2,665 s each on 16 vCPUs (AMD EPYC, Intel Xeon).", "r²SCAN+rVV10 elastic constants in VASP, 6 runs (101 to 106 atoms): 373 to 940 s each on 16 vCPUs (AMD EPYC, Intel Xeon).", "HSE06 levels in VASP, 4 runs (101 to 106 atoms): 57 to 653 s each on 16 vCPUs (AMD EPYC).", "r²SCAN optical spectrum in VASP, 4 runs (101 to 106 atoms): 250 to 441 s each on 16 vCPUs (AMD EPYC)."]}